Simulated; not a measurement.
{"formula": "CdSe", "space_group": "P6_3mc", "property": "the electronic and static permittivities, Born charges and optical vibrations at Γ", "method": {"name": "the dielectric response, starting from the crystal as relaxed in r²SCANh", "program": "our DFT code", "run_in": "r²SCANh", "by_quantity": ["birefringence: r²SCANh, of the electrons alone, at long wavelengths; in size", "refractive index: r²SCANh, of the electrons alone, at long wavelengths"], "in_general": "Perturbation theory gives the electronic permittivity and, except in most magnets, the Born charges. Where it can't take the ground state's functional, another stands in. Harmonic vibrations give the ions' part. Against measurements, r²SCAN's electronic permittivity was typically 5% off (HSE06's 2%), at worst 31% high or 66% low, and the top frequency 3%. Across 120 crystals, r²SCAN's static permittivity was typically 4% off below 20, and 21% above. Our DFT code gives the electrons' response and force constants. A repeat uses VASP. Our own scripts take slopes where runs give only forces or Berry phases, impose symmetry and sum rules, find the modes, and apply Gonze and Lee's formulas.", "caveats": ["Our DFT code calculated the response to a field and the vibrations at Γ by perturbation theory in r²SCANh, for the relaxed crystal. The field's k-mesh was a little too coarse. So the response is corrected by two thirds of the change that r²SCAN shows from that mesh to a converged one, since HSE06's electronic permittivity changed by about that share in our tests."]}, "values": {"electronic_permittivity": 5.98, "static_permittivity": 9.4, "refractive_index": 2.446, "birefringence": 0.018, "lowest_optical_vibration_at_Γ_in_cm⁻¹": 35, "highest_vibration_at_Γ_without_the_longitudinal_shift_in_cm⁻¹": 187, "highest_vibration_at_Γ_with_the_longitudinal_shift_in_cm⁻¹": 206}, "structure": {"cell": {"a": 4.335, "c": 7.062}, "sites": [["Cd", "2b", "1/3", "2/3", 0], ["Se", "2b", "1/3", "2/3", 0.3761]], "relaxed_in": "r²SCANh", "starting_structure": "a measured one from the Crystallography Open Database"}, "notes_on_the_results": {"notes": ["Our DFT code calculated the response to a field and the vibrations at Γ by perturbation theory in r²SCANh, for the relaxed crystal. The field's k-mesh was a little too coarse. So the response is corrected by two thirds of the change that r²SCAN shows from that mesh to a converged one, since HSE06's electronic permittivity changed by about that share in our tests. Uncorrected, its mean is 5.83.", "Electronic permittivity ε∞, with the ions held: 5.95 in the plane of a and b and 6.04 along c, with a mean of 5.98. Well below the gap and above the vibrations, the mean gives a refractive index of 2.446, and the birefringence is 0.018, with the higher index for a field along c.", "Born charges in e, as means over directions: Cd +2.22, Se −2.22. For a shift and a field along c they are +2.28 and −2.28.", "Static permittivity, with the ions free and the cell held: 9.17 in the plane of a and b and 9.71 along c, with a mean of 9.35. Of the 3.37 that the ions add to the mean, 2.15 comes from the vibration at 166 cm⁻¹ (kinetic energy 59% Se and 41% Cd) and 1.22 from that at 162 cm⁻¹ (59% Se and 41% Cd). The polar vibrations' mean frequency, weighted by what each adds and taken over inverse squares, is 165 cm⁻¹.", "Optical vibrations at Γ, without the longitudinal shift, in cm⁻¹: 35 (×2), 123, 162*, 166* (×2), 170 (×2), 187. Those marked * are infrared-active. The lowest one's kinetic energy is 65% Cd and 35% Se, and the highest one's 87% Se and 13% Cd. With the field that a long polar wave brings, the highest frequency in any direction is 206 cm⁻¹, and that vibration's kinetic energy is 59% Se and 41% Cd."]}, "run_times": {"this_calculation": ["Our DFT code, r²SCANh DFPT Γ-point phonons with their ground state (4 atoms, 245 k-points): 2.4 min on 32 vCPUs (Intel Xeon).", "Our DFT code, r²SCANh single point (4 atoms, 75 k-points): 14 s on 16 vCPUs (Intel Xeon).", "Our DFT code, r²SCANh DFPT permittivity and Born charges with their ground state (4 atoms, 75 k-points): 4.0 min on 16 vCPUs (Intel Xeon).", "Our DFT code, r²SCAN DFPT permittivity and Born charges with their ground state, 2 runs (4 atoms): 27 s (75 k-points) and 3.4 min (245 k-points, 1,568-point k-mesh for the field's response in a reduced basis, 5,808-point k-mesh for the sum of the electric susceptibility) on 4 vCPUs (AMD EPYC).", "Together these used 2.7 vCPU-hours."]}}